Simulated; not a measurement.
{"formula": "AgMnOTe", "space_group": "P4/nmm", "property": "Bader charges", "method": {"name": "r²SCAN, with Bader's analysis of the density", "program": "our DFT code", "known_error": "In our tests on over 100 crystals, our DFT code's and VASP's mean charges of an element differed by 0.01 e in the median, and by about 0.3 e at most, in perchlorates, where our DFT code's match a calculation with all the electrons."}, "notes": ["A Bader charge is not an oxidation state: in a salt it's usually smaller, and in an alloy it also counts how the atoms share the space.", "Our own script averages the atoms' charges, and gives any maximum of the density on a bond between two like atoms of a non-metal or metalloid to those atoms.", "Electrons between the atoms, as in an electride, count as an atom's unless the density has a maximum there.", "The values leave out spin–orbit coupling.", "The remaining notes are on the crystal's structure and ground state.", "r²SCAN can give a metal moments that are too large, or that the real one lacks, and can choose the wrong order."], "structure": {"origin_choice": 2, "cell": {"a": 3.959, "c": 10.152}, "sites": [["Ag", "2c", 0.25, 0.25, 0.3677], ["Mn", "2c", 0.25, 0.25, 0.9566], ["O", "2a", 0.75, 0.25, 0], ["Te", "2c", 0.25, 0.25, 0.6764]], "relaxed_in": "r²SCAN", "starting_structure": "a calculated one from the Open Quantum Materials Database"}, "values": {"mean_charges_e": {"Ag": 0.21, "Mn": 1.51, "O": -1.31, "Te": -0.41}, "mean_basin_volumes_Å3": {"Ag": 21.6, "Mn": 11.3, "O": 14.4, "Te": 32.3}}, "ground_state": {"method": "r²SCAN", "program": "our DFT code", "energy_above_hull_meV_per_atom": 81, "magnetic_order": "antiferromagnetic"}, "notes_on_the_results": {"notes": ["The remaining notes are on the crystal's structure and ground state.", "The crystal's relaxation began in space group Aem2 with 8 atoms in the primitive cell, and ended within 0.03 Å of the higher symmetry of space group P4/nmm."]}, "run_times": {"this_property": ["Our DFT code, r²SCAN single point with Bader charges (8 atoms, 588 k-points, spin-polarised): 52 s on 16 vCPUs (AMD EPYC)."]}}